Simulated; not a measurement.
{"material": "amorphous InGaZnO₄", "defect": "Ag in place of In", "method": "These results are calculated by density functional theory, in the hybrid HSE06 unless a key names another functional. The film is modelled by 6 periodic cells, with no surface, which were chosen from 8 for a low energy and a wide gap. First the learned potential PET-MAD-S 1.6 quenched them from the melt at about 60 K/ps, with springs to keep hot anions from pairing. r²SCAN then aged each by keeping whichever of over 100 local disturbances lowered it, and r²SCAN+rVV10 relaxed it to zero stress. Plain r²SCAN then relaxed its atoms once more. Each site is a random In atom of a cell. The film only relaxes about the defect, and isn't melted or annealed with it, so an impurity that was there during growth may be bonded otherwise. Our plane-wave PAW DFT code relaxed each charge at fixed volume and spin, first in r²SCAN (500 eV) from distorted starts and from the neighbouring charges' structures, and then in HSE06 (450 eV) from the best of those, at the k-point (¼, ¼, ¼), with Γ too for the band edges. Spin–orbit coupling and zero-point motion are left out. Charged cells have Kumagai and Oba's correction, and vertical levels that of Gake et al., both in our own code, with the film's dielectric constants from perturbation theory in r²SCAN, at Γ in one to three of its cells.", "known_error": "In our tests, mostly on vacancies, H and main-group guests in oxides and nitrides, a site's thermodynamic level in HSE06 moved by 0.05 eV in VASP at the same structures (root mean square), by 0.2 in a cell four times as large, and by 0.2 with 60% more starts, which moved a mean of six sites by 0.1. Most hardly moved, and a few by 1 eV or more. Those starts moved HSE06's vertical levels by 0.4 eV, and formation energies in both HSE06 and r²SCAN by 0.2, apart from two sites in Si₃N₄. Where we compared them, HSE06's gaps of such cells lay from about 1.5 eV under measured ones (SiO₂ and AlN) to about 1 over (Nb₂O₅), so whether a level near an edge is in a real film's gap isn't settled.", "check_against_measurements": "In HSE06, eleven vertical levels in amorphous oxides were 0.9 eV from measured absorption, photoemission and detrapping energies (root mean square), which misses our bar of 0.6, though an absorption also has the attraction that these leave out. The error in a change was 1.2 eV, against 2.1 for predicting none. HSE06's thermodynamic levels in two silicate glasses failed against redox potentials in melts: under 80% of pairs were in order, and changes were worse than predicting none. A melt compensates each charge and these cells don't, and the errors follow the defect's charge, by about 1 eV for each unit.", "definitions": "A level is the Fermi level at which two relaxed charges are equal in energy, whatever barrier lies between them. A vertical level keeps the atoms of its first charge, and has no attraction between electron and hole. Each method's edges are its own highest filled and lowest empty levels of the same cell with nothing added. They can be tail states, and they and the film's own traps can lie on the miscoordinated atoms that a fast quench leaves. U is the level at which a charge gains an electron less that at which it loses one. It is given only at sites where every carrier is on or beside the defect, and the spin on the Ag changes in both steps with no bond between anions made or broken, so its mean needn't be the difference of the mean levels. A carrier counts as spread if under about half of it lies in a sphere of 15 atoms' volume. So small a cell can't hold a shallow, hydrogen-like state. A state with no unpaired electron is spin-restricted. Each method has its own state of each charge, which is the lowest that it found, except that one with a spread carrier has to be 0.7 eV lower to count, and one with a carrier trapped elsewhere 0.5 eV. Charges that weren't tried can be lower, as the film itself can trap further carriers. A bond is any contact within 0.45 Å of the covalent radii's sum that no third atom bridges at over 80°. Formation energies have the Fermi level at the method's own valence edge, and exchange atoms with fcc Ag and tetragonal In. They leave out what the glass itself gained, where undoing the defect shows a gain. If the Ag held all the change, its formal valence would be the charge plus 3. An atom's spin or share is that in its Voronoi cell.", "charges_tried": ["+1", "0", "−1", "−2"], "site": "2 of 6", "place_angstrom": [9.94, 1.98, 0.24], "bonds_of_the_In_that_was_there_in_r2scan": "O at 2.06, O at 2.12, O at 2.13, O at 2.16, O at 2.24 Å", "the_host_cells_atoms_by_number_of_bonds_in_r2scan": {"Ga": {"4": 6, "5": 8, "6": 1}, "In": {"5": 10, "6": 5}, "O": {"3": 24, "4": 36}, "Zn": {"4": 9, "5": 6}}, "structure_before_relaxing_made_from_the_r2scan_host": {"lattice_angstrom": [[10.762, 0.066, 0.097], [0.063, 10.805, 0.177], [0.095, 0.18, 10.939]], "positions_angstrom": {"Ga1": [2.59, 1.94, 9.95], "Ga2": [9.46, 5.18, 1.3], "Ga3": [8.39, 5.13, 3.94], "Ga4": [1.26, 4.55, 8.1], "Ga5": [6.29, 9.72, 11.12], "Ga6": [4.01, 0.73, 1.12], "Ga7": [6.74, 2.55, 2.58], "Ga8": [10.68, 6.8, 5.81], "Ga9": [8.2, 8.57, 4.91], "Ga10": [0.87, 7.82, 10.65], "Ga11": [3.27, 10.95, 4.59], "Ga12": [10.82, 9.31, 8.26], "Ga13": [5.03, 8.96, 6.16], "Ga14": [10.84, 10.17, 5.41], "Ga15": [7.65, 3.0, 7.92], "In16": [9.28, 6.02, 9.02], "In17": [0.11, 2.49, 3.29], "In18": [4.53, 4.32, 8.61], "In19": [1.58, 4.73, 0.12], "In20": [3.79, 6.86, 1.08], "In21": [5.02, 1.25, 7.4], "In22": [2.47, 7.81, 7.76], "In23": [6.45, 4.66, 0.59], "In24": [7.12, 6.26, 6.6], "In25": [5.58, 7.35, 9.18], "In26": [10.5, 1.49, 8.12], "In27": [7.66, 9.73, 8.04], "In28": [9.11, 10.71, 2.88], "In29": [1.54, -0.77, 1.87], "O30": [0.79, 1.58, 9.8], "O31": [6.65, 2.2, 6.33], "O32": [8.01, 4.81, 7.81], "O33": [10.56, 5.55, 7.14], "O34": [3.7, 5.92, 4.23], "O35": [1.93, 3.27, 3.97], "O36": [2.5, 5.78, 7.56], "O37": [8.74, 2.41, 9.47], "O38": [5.19, 3.3, 3.35], "O39": [0.21, 6.23, 1.0], "O40": [3.24, 0.99, 2.78], "O41": [0.17, 4.73, 9.59], "O42": [0.91, 6.65, 4.17], "O43": [9.47, 10.35, 9.03], "O44": [1.7, 10.01, 4.28], "O45": [2.45, 6.85, 10.43], "O46": [6.78, 5.02, 4.88], "O47": [5.78, 6.3, 1.88], "O48": [5.98, 2.78, 8.81], "O49": [10.55, 3.63, 1.44], "O50": [3.52, 1.16, 5.84], "O51": [9.92, 0.97, 4.46], "O52": [4.34, 8.73, 8.19], "O53": [4.11, 3.74, 6.53], "O54": [4.89, 8.53, 10.82], "O55": [5.25, 6.01, 7.52], "O56": [10.02, 9.07, 4.0], "O57": [6.51, 7.97, 5.59], "O58": [0.98, 3.03, 7.03], "O59": [4.65, 9.75, 4.46], "O60": [8.87, 6.41, 2.65], "O61": [7.66, 8.47, 0.38], "O62": [3.41, 2.37, 0.53], "O63": [7.3, 1.08, 3.52], "O64": [8.87, 6.82, 5.34], "O65": [8.54, 0.46, 0.73], "O66": [9.07, 2.29, 6.86], "O67": [7.85, 4.05, 2.41], "O68": [2.81, 10.54, 0.41], "O69": [7.53, 7.61, 8.38], "O70": [5.66, 10.69, 1.51], "O71": [9.84, 4.11, 4.41], "O72": [6.04, 10.35, 6.89], "O73": [6.3, 2.59, 0.79], "O74": [10.92, 0.94, 1.97], "O75": [0.5, 8.24, 6.59], "O76": [1.64, 9.1, 9.21], "O77": [10.29, 7.79, 9.43], "O78": [2.63, 3.78, 9.35], "O79": [3.59, 0.92, 8.82], "O80": [8.37, 5.52, 10.86], "O81": [0.57, 10.71, 7.01], "O82": [2.87, 4.91, 1.76], "O83": [3.44, 7.96, 5.93], "O84": [5.09, 5.59, 10.27], "O85": [6.61, 10.75, 9.64], "O86": [8.71, 9.92, 6.14], "O87": [10.83, 8.96, 1.07], "O88": [7.55, 9.1, 3.23], "O89": [2.63, 8.15, 2.28], "Zn90": [9.31, 9.74, 10.92], "Zn91": [3.38, 3.04, 2.48], "Zn92": [2.5, 2.79, 5.85], "Zn93": [7.36, 7.53, 2.01], "Zn94": [2.01, 5.19, 3.55], "Zn95": [7.1, 1.61, 10.35], "Zn96": [2.75, 7.88, 4.16], "Zn97": [6.07, 10.35, 3.41], "Zn98": [5.56, 3.35, 5.28], "Zn99": [5.35, 5.39, 3.52], "Zn100": [10.04, 3.86, 6.28], "Zn101": [10.63, 7.55, 2.73], "Zn102": [8.13, 1.13, 5.47], "Zn103": [3.49, 9.87, 9.66], "Zn104": [3.84, 5.79, 6.11], "Ag105": [9.94, 1.98, 0.24]}}, "gap_in_hse06_ev": 2.61, "gap_in_r2scan_ev": 1.39, "levels": [{"charges": "+1/0", "above_valence_edge_in_hse06_ev": 1.28, "below_conduction_edge_in_hse06_ev": 1.33, "above_valence_edge_in_r2scan_ev": 0.16}, {"charges": "0/−1", "above_valence_edge_in_hse06_ev": 1.57, "below_conduction_edge_in_hse06_ev": 1.05, "above_valence_edge_in_r2scan_ev": 0.83}, {"charges": "−1/−2", "above_valence_edge_in_hse06_ev": 2.18, "below_conduction_edge_in_hse06_ev": 0.43, "above_valence_edge_in_r2scan_ev": 1.46}], "vertical_levels": [{"from_charge": "+1", "to_charge": "0", "above_valence_edge_in_hse06_ev": 2.33, "below_conduction_edge_in_hse06_ev": 0.28}, {"from_charge": "0", "to_charge": "−1", "above_valence_edge_in_hse06_ev": 3.22, "below_conduction_edge_in_hse06_ev": -0.61, "notes_on_hse06": ["Here it lies within the conduction band."]}, {"from_charge": "−1", "to_charge": "0", "above_valence_edge_in_hse06_ev": 0.45, "below_conduction_edge_in_hse06_ev": 2.16}, {"from_charge": "−1", "to_charge": "−2", "above_valence_edge_in_hse06_ev": 3.56, "below_conduction_edge_in_hse06_ev": -0.95, "notes_on_hse06": ["Here it lies within the conduction band."]}, {"from_charge": "−2", "to_charge": "−1", "above_valence_edge_in_hse06_ev": 0.96, "below_conduction_edge_in_hse06_ev": 1.65}], "u_by_charge_in_hse06_ev": {"−1": 0.62}, "states_in_hse06": [{"charge": "+1", "unpaired_electrons": 1, "carriers": "on or beside the defect", "lowest_of_the_charges_tried_at_fermi_levels": "below 1.28 eV", "formation_energy_in_r2scan_ev": 4.64, "correction_included_in_hse06_ev": 0.06, "bonds_of_the_added_Ag": "O at 2.07, O at 2.12, O at 2.29, O at 2.36, O at 2.48 Å", "new_bonds_between_anions": ["O65–O74 at 1.44 Å"], "atoms_with_most_spin": [{"atom": "Ag105", "spin": 0.47}, {"atom": "O37", "spin": 0.13, "from_the_added_atom_angstrom": 2.1, "bonds": "Ga at 1.95, Zn at 1.96, Ag at 2.07, In at 2.44 Å"}, {"atom": "O49", "spin": 0.12, "from_the_added_atom_angstrom": 2.1, "bonds": "Ga at 1.91, Ag at 2.12, In at 2.23, In at 2.23 Å"}], "other_minima": [{"uncorrected_energy_over_this_in_hse06_ev": 1.24, "unpaired_electrons": 1}, {"uncorrected_energy_over_this_in_hse06_ev": 1.55, "unpaired_electrons": 3}, {"uncorrected_energy_over_this_in_hse06_ev": 1.64, "unpaired_electrons": 3, "carriers": "some trapped elsewhere in the film"}], "unpaired_electrons_tried_in_either_method": [1, 3], "starts": {"HSE06": 6, "r²SCAN": 18}, "largest_force_ev_per_angstrom": 0.025, "relaxed_positions_of_atoms_that_moved_over_0.15_angstrom": {"Ga1": [2.47, 1.87, 10.08], "Ga2": [9.39, 5.34, 1.29], "Ga5": [6.96, 10.02, 11.16], "Ga6": [4.17, 0.82, 1.08], "Ga12": [11.04, 9.3, 8.08], "Ga13": [5.09, 8.84, 6.08], "Ga14": [10.91, 10.13, 5.28], "In21": [5.07, 1.12, 7.47], "In22": [3.01, 7.55, 8.48], "In25": [6.11, 7.24, 9.51], "In26": [10.56, 1.47, 7.96], "In28": [8.97, 10.64, 2.78], "In29": [1.79, -0.84, 1.87], "O30": [0.71, 1.37, 9.74], "O31": [6.63, 2.01, 6.34], "O32": [8.14, 4.78, 7.68], "O33": [10.69, 5.62, 7.14], "O34": [3.67, 6.09, 4.39], "O36": [2.63, 5.68, 7.8], "O37": [8.7, 2.31, 9.28], "O39": [0.07, 6.44, 0.99], "O40": [3.45, 0.93, 2.8], "O43": [9.67, 10.35, 8.86], "O44": [1.82, 9.9, 4.24], "O45": [2.31, 6.8, 10.47], "O47": [5.65, 6.21, 1.94], "O49": [10.62, 3.89, 1.54], "O50": [3.67, 1.25, 5.81], "O51": [9.97, 0.91, 4.24], "O52": [4.4, 8.34, 9.88], "O54": [7.05, 8.22, 11.11], "O55": [5.31, 6.16, 7.76], "O57": [6.49, 7.85, 5.48], "O61": [8.41, 10.62, 0.8], "O65": [10.23, 1.14, 1.45], "O66": [9.11, 2.3, 6.7], "O68": [2.88, 10.69, 0.4], "O69": [7.75, 7.58, 8.26], "O70": [5.62, 10.49, 1.42], "O72": [5.72, 9.93, 7.38], "O74": [11.57, 1.24, 1.96], "O75": [0.16, 8.43, 6.32], "O76": [1.79, 9.12, 9.09], "O77": [10.47, 7.76, 9.25], "O78": [2.51, 3.73, 9.49], "O81": [0.71, 10.79, 6.81], "O83": [3.5, 8.0, 6.44], "O85": [6.74, 10.87, 9.54], "O86": [8.43, 9.98, 6.03], "O87": [11.07, 9.2, 0.97], "O89": [2.92, 8.16, 2.28], "Zn90": [10.25, 10.8, 10.79], "Zn93": [7.16, 7.5, 2.01], "Zn95": [7.03, 1.82, 10.18], "Zn97": [5.96, 10.25, 3.31], "Zn103": [3.48, 10.05, 9.68], "Zn104": [3.85, 5.87, 6.26], "Ag105": [9.76, 2.86, -0.11]}}, {"charge": "0", "unpaired_electrons": 0, "carriers": "on or beside the defect", "lowest_of_the_charges_tried_at_fermi_levels": "above 1.28 eV and below 1.57 eV", "formation_energy_in_r2scan_ev": 4.8, "bonds_of_the_added_Ag": "O at 1.96, O at 1.97, O at 2.00, O at 2.02 Å", "other_minima": [{"uncorrected_energy_over_this_in_hse06_ev": 0.8, "unpaired_electrons": 2}], "unpaired_electrons_tried_in_either_method": [0, 2], "starts": {"HSE06": 2, "r²SCAN": 27}, "largest_force_ev_per_angstrom": 0.015, "relaxed_positions_of_atoms_that_moved_over_0.15_angstrom": {"Ga15": [7.52, 3.07, 7.66], "O30": [0.87, 1.79, 9.8], "O37": [8.98, 2.2, 9.63], "O49": [10.73, 3.73, 1.55], "O65": [8.46, 0.36, 0.84], "Ag105": [9.99, 1.43, 0.2]}}, {"charge": "−1", "unpaired_electrons": 1, "carriers": "on or beside the defect", "lowest_of_the_charges_tried_at_fermi_levels": "above 1.57 eV and below 2.18 eV", "formation_energy_in_r2scan_ev": 5.63, "correction_included_in_hse06_ev": 0.15, "bonds_of_the_added_Ag": "O at 2.12, O at 2.12, O at 2.16, O at 2.22 Å", "atoms_with_most_spin": [{"atom": "Ag105", "spin": 0.47}, {"atom": "O65", "spin": 0.17, "from_the_added_atom_angstrom": 2.1, "bonds": "Zn at 2.03, In at 2.08, Ag at 2.12, Zn at 2.21 Å"}, {"atom": "O74", "spin": 0.14, "from_the_added_atom_angstrom": 2.2, "bonds": "In at 2.14, In at 2.15, Ag at 2.16, In at 2.22 Å"}], "other_minima": [{"uncorrected_energy_over_this_in_hse06_ev": 0.15, "unpaired_electrons": 1}], "unpaired_electrons_tried_in_either_method": [1], "starts": {"HSE06": 2, "r²SCAN": 13}, "largest_force_ev_per_angstrom": 0.021, "relaxed_positions_of_atoms_that_moved_over_0.15_angstrom": {"O30": [0.87, 1.68, 9.71], "O49": [10.73, 3.73, 1.53], "O65": [8.39, 0.32, 0.8], "Ag105": [9.91, 1.68, 0.22]}}, {"charge": "−2", "unpaired_electrons": 0, "carriers": "on or beside the defect", "lowest_of_the_charges_tried_at_fermi_levels": "above 2.18 eV", "formation_energy_in_r2scan_ev": 7.09, "correction_included_in_hse06_ev": 0.57, "bonds_of_the_added_Ag": "O at 2.31, O at 2.31, O at 2.37, O at 2.45, O at 2.50 Å", "other_minima": [{"uncorrected_energy_over_this_in_hse06_ev": 0.09, "unpaired_electrons": 0}], "unpaired_electrons_tried_in_either_method": [0, 2], "starts": {"HSE06": 2, "r²SCAN": 12}, "largest_force_ev_per_angstrom": 0.029, "relaxed_positions_of_atoms_that_moved_over_0.15_angstrom": {"In26": [10.37, 1.5, 8.21], "O37": [8.59, 2.3, 9.29], "O49": [10.79, 3.82, 1.62], "O65": [8.38, 0.28, 0.79], "O68": [2.84, 10.41, 0.47], "O74": [10.97, 0.85, 2.09], "Zn95": [7.27, 1.53, 10.47], "Ag105": [9.83, 2.19, 0.31]}}]}